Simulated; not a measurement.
{"formula": "MnN2S2", "space_group": "P-1", "property": "relaxed structure and formation energy", "method": {"name": "r²SCAN+rVV10", "program": "dft", "known_error": "On layered crystals in our tests, it missed measured formation enthalpies by 0.08 eV per atom and volumes by 1.9% on average. Its competing phases and elements may have used one too. Put on one zero, their energies agreed within 0.13 meV per atom in nine of ten, but about one magnetic run in fifty ended in another state."}, "notes": ["A learned potential took the relaxation's first steps, and DFT finished it. No distortion of lower symmetry was looked for, except any that an order of spins or orbitals brings, so the crystal may be unstable against one.", "The hull is built from a list of measured and predicted phases of these elements, in the same method. Most of those were relaxed by a learned potential and then loosely by DFT, which in a few left the potential's cell as it was.", "In our tests the cohesive energies of 22 transition metals missed by 0.4 eV per atom on average, and a compound carries its elements' errors in proportion.", "A label such as N1 counts that element's sites, in the structure's order.", "The crystal's structure is within 0.1 Å of space group C2/m.", "Our list of phases has no other structure of this formula, so none was compared.", "Its gap is called direct or indirect in the zone of the magnetic cell, which is twice as large as the crystal's primitive cell and folds its bands.", "Without a U, the gap in r²SCAN+rVV10 of a compound with moments on an open d shell can be several times too narrow.", "r²SCAN+rVV10 can choose the wrong magnetic order, or give one to a crystal that really has none."], "caution": "Some of these results are doubtful; see the notes after them.", "structure": {"cell": {"a": 3.358, "b": 5.767, "c": 9.61, "alpha": 88.12, "beta": 85.89, "gamma": 89.88}, "sites": [["Mn", "2i", 0.25, 0.246, 0.0006], ["N", "2i", 0.1961, 0.2359, 0.4501], ["N", "2i", 0.3038, 0.2654, 0.5528], ["S", "2i", 0.2226, 0.5771, 0.135], ["S", "2i", 0.2782, 0.9231, 0.8601]], "relaxed_in": "r²SCAN+rVV10", "before_relaxation": {"source": "a calculated one from the Alexandria database", "space_group": "C2/m", "cell": {"a": 5.853, "b": 3.376, "c": 10.995, "beta": 92.16}, "sites": [["Mn", "2a", 0, 0, 0], ["N", "4i", 0.0045, 0, 0.5507], ["S", "4i", 0.3247, 0, 0.8812]]}}, "values": {"formation_energy_eV_per_atom": -0.482, "energy_above_hull_meV_per_atom": 17, "cohesive_energy_eV_per_atom": 4.32, "band_gap_eV": 0.67, "gap_is_direct": true, "least_direct_gap_eV": 0.67, "density_g_per_cm3": 2.63, "volume_Å3_per_atom": 18.55, "magnetic_order": "antiferromagnetic", "kind_of_order_is_decided_in_this_method": true, "net_moment_μB_per_formula_unit": 0.0, "dimensions_of_bonding": 2, "is_polar": false, "nearest_neighbours_Å": {"N–N": 1.09, "Mn–S": 2.33}, "neighbours": {"Mn": "6 S (1 at 2.33 and 5 at 2.34 Å) [MnS₆ octahedron]", "N1": "1 N at 1.09 Å", "N2": "1 N at 1.09 Å", "S1": "3 Mn at 2.34 Å", "S2": "3 Mn (1 at 2.33 and 2 at 2.34 Å)"}, "shortest_distances_of_other_pairs_Å": {"Mn–Mn": 3.29}, "lowest_mixture_of_other_formulas": [{"formula": "MnS2", "space_group": "P-3m1", "share_of_atoms": 0.6, "formation_energy_eV_per_atom": -0.8, "structure_is_by_analogy": true}, {"formula": "N2", "space_group": "P4_2/mnm", "share_of_atoms": 0.4, "formation_energy_eV_per_atom": -0.047, "structure_is_from": "the Materials Project"}], "energy_above_that_mixture_meV_per_atom": 17}, "notes_on_the_results": {"notes": ["The crystal's relaxation began in space group C2/m with 5 atoms in the primitive cell, and didn't keep that symmetry.", "Through its 6 S, Mn shares edges with 6 Mn. That count leaves out N.", "The strongest bonds, judged by their lengths, form layers and separate N₂ groups, and the shortest contact between those is N–N at 3.09 Å. That joins two of one kind of part, and not parts of different kinds.", "The formation energy is relative to antiferromagnetic δ-Mn (lower in r²SCAN+rVV10 than its usual form), N₂ molecules and orthorhombic S₈.", "A non-collinear magnetic order, of which none was calculated, is likely to be lower."]}, "run_times": {"relaxation_and_ground_state": ["The learned potential PET-OMat, first guess at the structure, which DFT may not use (5 atoms): 10 s on 4 vCPUs (Intel Xeon).", "r²SCAN+rVV10 single point, 5 runs (5 atoms, spin-polarised): from 7 s (98 k-points) to 9 s (240 k-points, light settings) on 4 vCPUs (AMD EPYC), summing to 39 s.", "r²SCAN+rVV10 single point, 15 runs (spin-polarised): from 5 s (10 atoms, 100 k-points, light settings) to 11 s (20 atoms, 60 k-points, light settings) on 16 vCPUs (AMD EPYC), summing to 1.9 min.", "r²SCAN+rVV10 relaxation, 9 runs (spin-polarised): from 8 s (5 atoms, 200 k-points, 4 steps) to 34 s (20 atoms, 60 k-points, 10 steps) on 16 vCPUs (AMD EPYC), summing to 2.3 min.", "r²SCAN+rVV10 single point with band energies, 2 runs (20 atoms, 144 k-points, spin-polarised): 20 s (bands at 22 k-points) and 49 s (bands at 192 k-points) on 16 vCPUs (AMD EPYC).", "Together these used 90 vCPU-minutes."]}}